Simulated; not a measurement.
{"series": "Reduction of M(VI) with 2 × fluoride, at a net charge of −2, to M(V), with no proton", "what_changes": "the element M", "about": "These values are gathered from the members' own records, and the series may have further members that aren't given here. A pair of members is compared in the methods that have both. The methods disagree on it if two put it in opposite orders, each by more than any stated margin, and it's otherwise too close to tell if one is within that margin. Signs are counted likewise. A percentage is null where the mean size is within the margin. Agreement between methods doesn't show that they're right.", "quantities": [{"quantity": "standard potential against the hydrogen electrode, in V, with 12 outer waters", "methods_and_checks": ["Single points in def2-TZVPD and SMD water, with any CCSD(T) in a local approximation (DLPNO) and near its basis limit, on B3LYP-D4's structures and vibrations of the lowest forms that a learned potential proposed, at 25 °C. Any CCSD(T) has ωB97M-V's outer waters. All methods share their arrangements, which scatter by about 6 kJ/mol a solute, so small differences between members may be chance. Against 76 potentials that were measured, or follow from measured constants, ωB97M-V's values with 12 outer waters were 0.20 V off on average (34% of their mean size), with a mean error of +0.12. The other methods' average misses were: PBE0-D3(BJ) 0.19, r²SCAN-D4 0.31, CCSD(T) 0.08 (on 12). Between like-charged cases that differ only in the ion or the ligand, the 104 changes were off by 35% of their measured mean size, and 96% of the 83 of 0.2 V or more had the right sign. Within one oxidation state, the 46 changes were off by 14% of their measured mean size, and 100% of the 35 of 0.2 V or more had the right sign. The check of ωB97M-V, whose marks were 0.3 V, 50% and 85%, was passed."], "members": [{"member": "Mo", "note": "[MoO₃F₂(H₂O)]²⁻ + e⁻ ⇌ [MoO₂F₂(OH)₂]³⁻.", "ωB97M-V": -0.91, "PBE0-D3(BJ)": -0.96, "r²SCAN-D4": -1.27}, {"member": "W", "note": "[WO₂F₂(OH)₂]²⁻ + e⁻ ⇌ [WO₂F₂(OH)₂]³⁻. Its record lists a doubt.", "ωB97M-V": -1.52, "PBE0-D3(BJ)": -1.49, "r²SCAN-D4": -1.71}], "agreement": {"margin": 0.05, "all methods": {"on_each_member's_sign": {"agree": 2, "disagree": 0}, "on_each_pair's_order": {"agree": 1, "disagree": 0}}, "PBE0-D3(BJ) against ωB97M-V": {"on_each_member's_sign": {"agree": 2, "disagree": 0}, "on_each_pair's_order": {"agree": 1, "disagree": 0}, "mean_difference": -0.01, "mean_absolute_difference_as_percent_of_the_mean_size": 3.3, "mean_absolute_difference_in_changes_between_members_as_percent_of_their_mean_size": 13.1}, "r²SCAN-D4 against ωB97M-V": {"on_each_member's_sign": {"agree": 2, "disagree": 0}, "on_each_pair's_order": {"agree": 1, "disagree": 0}, "mean_difference": -0.275, "mean_absolute_difference_as_percent_of_the_mean_size": 22.6, "mean_absolute_difference_in_changes_between_members_as_percent_of_their_mean_size": 27.9}}}, {"quantity": "standard potential against the hydrogen electrode, in V, with no outer waters", "methods_and_checks": ["Single points in def2-TZVPD and SMD water, with any CCSD(T) in a local approximation (DLPNO) and near its basis limit, on B3LYP-D4's structures and vibrations of the lowest forms that a learned potential proposed, at 25 °C. Each species' form was chosen by ωB97M-V, allowing for outer waters, and so needn't be its lowest without them, or in another method. Against 76 potentials that were measured, or follow from measured constants, ωB97M-V's values with no outer waters were 0.47 V off on average (83% of their mean size), with a mean error of +0.43. The other methods' average misses were: PBE0-D3(BJ) 0.36, r²SCAN-D4 0.27, LC-ωPBE-D3(BJ) 0.44, CCSD(T) 0.29 (on 12). Between like-charged cases that differ only in the ion or the ligand, the 104 changes were off by 29% of their measured mean size, and 99% of the 83 of 0.2 V or more had the right sign. Within one oxidation state, the 46 changes were off by 18% of their measured mean size, and 100% of the 35 of 0.2 V or more had the right sign. The check of ωB97M-V, whose marks were 0.3 V, 50% and 85%, was missed."], "members": [{"member": "Mo", "note": "[MoO₃F₂(H₂O)]²⁻ + e⁻ ⇌ [MoO₂F₂(OH)₂]³⁻.", "ωB97M-V": -1.26, "PBE0-D3(BJ)": -1.61, "r²SCAN-D4": -1.88, "LC-ωPBE-D3(BJ)": -1.37}, {"member": "W", "note": "[WO₂F₂(OH)₂]²⁻ + e⁻ ⇌ [WO₂F₂(OH)₂]³⁻. Its record lists a doubt.", "ωB97M-V": -2.07, "PBE0-D3(BJ)": -2.34, "r²SCAN-D4": -2.55, "LC-ωPBE-D3(BJ)": -2.19}], "agreement": {"margin": 0.05, "all methods": {"on_each_member's_sign": {"agree": 2, "disagree": 0}, "on_each_pair's_order": {"agree": 1, "disagree": 0}}, "PBE0-D3(BJ) against ωB97M-V": {"on_each_member's_sign": {"agree": 2, "disagree": 0}, "on_each_pair's_order": {"agree": 1, "disagree": 0}, "mean_difference": -0.31, "mean_absolute_difference_as_percent_of_the_mean_size": 18.6, "mean_absolute_difference_in_changes_between_members_as_percent_of_their_mean_size": 9.9}, "r²SCAN-D4 against ωB97M-V": {"on_each_member's_sign": {"agree": 2, "disagree": 0}, "on_each_pair's_order": {"agree": 1, "disagree": 0}, "mean_difference": -0.55, "mean_absolute_difference_as_percent_of_the_mean_size": 33.0, "mean_absolute_difference_in_changes_between_members_as_percent_of_their_mean_size": 17.3}, "LC-ωPBE-D3(BJ) against ωB97M-V": {"on_each_member's_sign": {"agree": 2, "disagree": 0}, "on_each_pair's_order": {"agree": 1, "disagree": 0}, "mean_difference": -0.115, "mean_absolute_difference_as_percent_of_the_mean_size": 6.9, "mean_absolute_difference_in_changes_between_members_as_percent_of_their_mean_size": 1.2}}}]}